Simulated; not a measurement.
{"film": "amorphous In–Ga oxide (In:Ga = 1:5)", "defect": "one added F", "series": "Added F atoms in amorphous In–Ga oxide (In:Ga = 1:5), from site to site", "method": "Plane-wave PAW DFT in our DFT code, at the one k-point (¼, ¼, ¼) and at the film's own fixed lattice. r²SCAN found the structures, with the middle of a smooth cutoff at 330 eV in the searches and then at 540 eV. HSE06, DD-PBE0 and HISS are single points at those structures, at 510 eV. DD-PBE0 has 1/ε∞ = 0.298 of exact exchange, by the film's calculated ε∞, and HISS is a double range-separated hybrid. An even number of electrons was relaxed without spin, and then tested for a lower magnetic state in r²SCAN, but not in the hybrids. \"HSE06, relaxed\" is no single point, but has each structure converged again in HSE06. At each charge DFT relaxed starting structures about the site. Where a first round of those gave a form of the wanted sort, with an even number of electrons, a learned potential proposed more. The lowest form of that sort was taken, which needn't be the lowest in the cell. Where hops were searched, it then settled, step by step, into any lower minimum that it reaches with its charge kept, either over less than 0.2 eV or, if that minimum is no hop away, by a way no higher than its lowest hop. The film wasn't annealed about it. Only the ion F⁻ was searched, between the film's atoms or in the place of an O that it pushes out. The first starts lay within about 3.5 Å of the chosen O, and were followed wherever they relaxed to. A formation energy has the Fermi level at the same method's conduction edge, counts F from ½F₂ at rest, and has Kumagai and Oba's correction for a charge's images. The edges are from a 2×2×2 mesh through Γ. Electrons that spread over more than a quarter of the atoms are the band's, and give no value. Atoms' charges and spins, lengths and harmonic wavenumbers are r²SCAN's, the last with all but the defect's own atoms held. A free energy adds the ideal gases, those atoms' modes and an O₂'s spin states, less the chosen O's three modes for each O of the film that those atoms include or replace, and no other change in the film's vibrations or edges. To see whether the glass itself had relaxed, each of r²SCAN's forms was undone and relaxed, which can miss a gain. A form one hop away wasn't, and may include one. It's the end of a hop that was recorded, and others may end lower. In, Ga and Zn count as bonded to O, F or N within 2.65, 2.35 and 2.5 Å, and to Cl within 0.35 more. Two anions are bonded within 2.1 Å, or 2.3 with Cl. A metal's count of O leaves out an added O₂. Its bond to O is broken or made if it passes that length by 0.15 Å on both sides. Coordinates are in Å from the middle of the defect's anions, or from the O that has most of a lone hole, as are a form's distances to the chosen site and to other forms. The film's change leaves out any atom that is added or taken out, with its bonds.", "film's_making": "The film is modelled by 8 cubic, periodic and stoichiometric cells of 180 atoms, with no surface and no hydrogen of their own. A learned potential cooled each from a melt, at 10 K/ps from 1,900 to 700 K, at no pressure. r²SCAN relaxed the cells to zero pressure, though a cube keeps a shear stress of about 1 GPa, and aged them: it put a vacancy (neutral, and +2) or a proton at each O, or a hydride beside each metal atom, relaxed, undid that and relaxed again, and kept any form that was over 0.04 eV lower with no O–O or metal–metal bond. A wider search can still find lower ones. A sputtered or ALD film isn't made so, and its structure may differ.", "known_errors": "At 30 sites of ten such defects in three compositions, r²SCAN's search was repeated with up to twice the starts and other random shakes. Of their 55 forms, 51 kept their energy within 0.05 eV. The other four differed by 0.3 to 0.5 eV (20 to 35% of r²SCAN's mean gap), two each way, so a search can miss a lower form. In cells four times as large, relaxed again in r²SCAN at the lower cutoff and with no new search, 55 formation energies moved by 0.13 eV, and 39 levels by 0.12 (root mean squares; both about 9% of that gap). Those of charged added O, of two holes and of two trapped electrons moved by up to 0.5. At the same structures, 16 r²SCAN levels differed in VASP by 0.04 eV, and 47 formation energies by 0.08 (root mean squares; 3 and 6% of that gap).", "lab_check": "No energy or level of this defect in an amorphous film was compared with a measurement, so those and their trends with composition are unchecked. In crystals, the enthalpies of making ZnF₂ and GaF₃ from their metals' oxides and F₂, with O₂ given off, were compared with measured ones, at 298 K and with r²SCAN's harmonic modes. HSE06's were 2.5% off (0.05 eV for each F; a root mean square), within our bar of 0.2 eV, r²SCAN's and DD-PBE0's 3%, and HISS's 6%. HSE06's gap of amorphous InGaZnO₄ is 21% under measured ones, and DD-PBE0's and HISS's are 8 to 9% over.", "cell": {"atoms": "In12 Ga60 O108", "side_Å": 13.06, "film's_density_g/cm³": 5.5}, "site": "cell 3, site 161, an O that was chosen at random, apart from its cell's others", "cell's_gap_eV": {"r²SCAN": 2.07, "HSE06": 3.22, "DD-PBE0": 4.42, "HISS": 4.27, "HSE06, relaxed": 3.26}, "calculated_static_permittivity_in_the_correction": 11.8, "charges": [{"charge": "−1", "starting_structures": "45", "it_is": "a fluoride ion", "its_anions": [{"atom": "F", "its_metals_(and_how_many_O_each_has)": "Ga at 2.08 Å (4 O), Ga at 2.09 Å (4 O)", "Bader_charge_e": -0.81}], "from_the_chosen_site_Å": 3.12, "film's_change": {"furthest_move": "O by 0.91 Å", "move_over_0.5_Å": "4 O and 1 Ga", "bonds_broken": "1 In–O and 2 Ga–O", "bonds_made": "1 In–O and 6 Ga–O"}, "atoms_within_3.5_Å_xyz": "F 0.00 0.00 0.00; Ga -1.79 -0.36 0.99; Ga 1.91 -0.52 0.68; Ga -1.25 0.74 -1.85; O -1.18 -2.12 0.69; O -2.43 0.80 -0.36; O 0.40 1.58 -2.07; O 2.41 1.20 0.26; O 1.06 -1.07 2.28; O 2.35 -1.70 -0.69; Ga 2.15 1.57 -1.51; O -1.45 0.25 2.70; O -1.82 -0.94 -2.54; Ga -0.02 -2.58 2.03", "its_own_atoms'_wavenumbers_cm⁻¹": [342, 279, 172], "formation_energy_eV": {"r²SCAN": -3.42, "HSE06": -3.42, "DD-PBE0": -3.98, "HISS": -4.0, "HSE06, relaxed": -3.44}, "of_which_the_images'_correction_in_r²SCAN_eV": 0.07, "to_add_for_a_free_energy_eV": {"against": "1 bar of F₂", "100 °C": 0.32}}], "notes": ["At charge −1, this is the form into which it settled while its hops were searched, 0.17 eV under the first search's lowest in r²SCAN.", "At charge −1, the film doesn't go back once the defect is undone, but in r²SCAN stays 0.07 eV over where it began."], "note_on_the_runs": "A run of rough relaxations has up to four, with the time of all and the steps of the longest.", "run_times": ["rough r²SCAN relaxations of a search, in our DFT code, 16 runs (180 to 181 atoms): 92 to 1,646 s each on 4 vCPUs (AMD EPYC, AMD EPYC 9755, Intel Xeon).", "relaxations with a learned potential, and not DFT (181 atoms): 5 s on one shared H100.", "r²SCAN relaxation and single point, in our DFT code, 4 runs (180 to 181 atoms): 192 to 308 s each on 8 vCPUs (AMD EPYC, AMD EPYC 9755).", "single points in HSE06, DD-PBE0, HISS, with the search for lower states, in our DFT code, 3 runs (180 to 181 atoms): 40 to 43 s each on one H100.", "HSE06 relaxation and single point, in our DFT code, 3 runs (180 to 181 atoms): 22 to 35 s each on one H100.", "r²SCAN force constants by finite differences, in our DFT code, 3 runs (180 to 181 atoms): 256 to 749 s each on 8 vCPUs (AMD EPYC 9755, Intel Xeon).", "the molecule F₂ in each method, with its modes, in our DFT code (2 atoms): 280 s on 8 vCPUs (Intel Xeon).", "single points in r²SCAN, HSE06, DD-PBE0, HISS, with the search for lower states, in our DFT code (180 atoms): 137 s on one H100.", "single points in HSE06, with the search for lower states, in our DFT code (180 atoms): 44 s on one H100."]}